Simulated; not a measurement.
{"formula": "Ba2LaAu", "space_group": "P4mm", "property": "magnetic moments under pressure", "method": {"name": "r²SCAN, from cells of slightly less and more volume with the shape and atoms relaxed, at 0 K", "program": "dft", "known_error": "In our tests of r²SCAN on three strongly magnetic metals, the net moment's fall with pressure was within 12% of the measured one in two of them, but three times too small in YFe₂, and in 29 crystals whose d ln m/d ln V was 1 or more, another meta-GGA found no magnetic order in half, and typically differed by a factor of two in the rest."}, "notes": ["The values leave out spin–orbit coupling.", "The remaining notes are on the crystal's structure and ground state.", "r²SCAN can give a metal moments that are too large, or that the real one lacks, and can choose the wrong order."], "caution": "Some of these results are doubtful; see the notes after them.", "values": {"log_moment_slope_with_log_volume": 0.46, "hydrostatic_bulk_modulus_GPa": 21.2}, "structure": {"cell": {"a": 3.984, "c": 10.864}, "sites": [["Ba", "1a", 0, 0, 0], ["Ba", "1b", 0.5, 0.5, 0.358], ["La", "1a", 0, 0, 0.6721], ["Au", "1b", 0.5, 0.5, 0.7963]], "relaxed_in": "r²SCAN", "starting_structure": "a calculated one from the Alexandria database"}, "ground_state": {"method": "r²SCAN", "program": "dft", "energy_above_hull_meV_per_atom": 74, "magnetic_order": "ferromagnetic", "kind_of_order_is_decided_in_this_method": false}, "notes_on_the_results": {"notes": ["With 2% less and more volume (steps of 0.02 in ln V), and the shape and atoms relaxed, in the same magnetic order, the pressure changes by +0.44 and −0.41 GPa, which is a bulk modulus of 21.2 GPa. Each 1% of volume changes a by 0.28% and c by 0.44%.", "The integral of the spin density's size, which is 0.32 μB per atom, changes by −0.98% when squeezed and by +0.85% when stretched, so d ln m/d ln V is 0.46. The net moment changes by −0.009 and +0.006 μB per formula unit.", "Its elastic constants didn't settle whether the structure is mechanically stable, and these results are for it with its symmetry kept.", "The remaining notes are on the crystal's structure and ground state.", "The magnetic order is undecided, since no order with opposed spins was tried."]}, "run_times": {"this_property": ["r²SCAN relaxation in a fixed cell, 5 runs (4 atoms, 1,200 k-points, spin-polarised): from 64 s (1 step) to 2.4 min (3 steps) on 16 vCPUs (Intel Xeon), summing to 8.2 min."]}}